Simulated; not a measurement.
{"formula": "CaTiF6", "space_group": "Fm-3m", "property": "refractive index and optical absorption", "method": {"name": "r²SCAN by independent particles, moved to HSE06's gap, without excitons, local fields, phonons or spin–orbit coupling", "program": "dft", "known_error": "In our tests on 54 crystals with direct gaps over 1.2 eV, it missed the refractive index measured below the gap by 3% on average, while Abbe numbers were about a quarter too high, and absorption near the edge was often only half the measured."}, "notes": ["The onsets share the error of HSE06's gap. We have no test on such crystals, and in our tests on other compounds of early transition metals HSE06 was usually wider than the measured gap, mostly an edge of absorption, by 0.4 to 1.0 eV.", "The remaining notes are on the crystal's structure and ground state.", "A measured crystal that otherwise matches it is reported with a distortion to a lower symmetry, which the calculated one lacks.", "The gap of a halide in r²SCAN is typically 25 to 35% too narrow, by our tests."], "values": {"refractive_index_at_long_wavelengths": 1.43, "electronic_permittivity": 2.06, "refractive_index_at_589_nm": 1.45, "abbe_number": 51, "onset_of_direct_absorption_at_1_per_μm_eV": 7.19, "onset_above_band_gap_eV": 0.12, "onset_of_direct_absorption_at_10_per_μm_eV": 7.6, "direct_absorption_at_589_nm_per_μm": 0, "efficiency_of_an_ideal_solar_cell_0.5_μm_thick_by_direct_absorption_percent": 0.0}, "structure": {"cell": {"a": 8.241}, "sites": [["Ca", "4a", 0, 0, 0], ["Ti", "4b", 0.5, 0.5, 0.5], ["F", "24e", 0.2731, 0, 0]], "relaxed_in": "r²SCAN", "starting_structure": "a measured one from the Crystallography Open Database"}, "ground_state": {"method": "r²SCAN", "program": "dft", "energy_above_hull_meV_per_atom": 0, "magnetic_order": "none"}, "notes_on_the_results": {"notes": ["Every transition is moved up by 1.68 eV, which makes the least direct gap 7.06 eV, as in HSE06. That is also its band gap.", "The transition across r²SCAN's least direct gap, at Γ, is forbidden or nearly so: its Kane energy 2|p|²/m is under 0.01 eV. The first transition at that point whose mean Kane energy is 1 eV or more lies 0.57 eV higher.", "Up to 14 eV, the mean ε₂, smoothed, has 5 peaks, of which the lowest in energy and the most prominent are 6.3 at 7.8 eV, 2.4 at 10.4 eV, 4.5 at 11.4 eV and 1.1 at 12.8 eV.", "The remaining notes are on the crystal's structure and ground state.", "The crystal's relaxation began in space group R-3m with 8 atoms in the primitive cell, and ended within 0.03 Å of the higher symmetry of space group Fm-3m."]}, "run_times": {"this_property": ["HSE06 single point (8 atoms, 50 k-points): 7 s on 16 vCPUs (AMD EPYC).", "r²SCAN single point with independent-particle optics, 2 runs (8 atoms, 5×5×5 k-mesh): 7 s (1 k-point for the optics, 28 empty bands) and 47 s (39 empty bands) on 4 vCPUs.", "Together these used 5.5 vCPU-minutes."]}}